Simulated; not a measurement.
{"formula": "CaPt4B", "space_group": "P6/mmm", "property": "electric field gradients and quadrupole couplings", "method": {"name": "r²SCAN", "program": "dft", "known_error": "These runs use's own PAW data, which differ from the ground state's."}, "notes": ["The gradients are for atoms at rest. Vzz is the tensor's principal value of largest size. A coupling is the size of eQVzz/h, for the isotope's tabulated quadrupole moment Q (Stone, IAEA, INDC(NDS)-0833, 2021). A site's number counts its element's sites in the structure's order.", "Spin–orbit coupling is left out, which can move the gradients at and beside Pt. In our tests it moved some heavy elements' by next to nothing, and Bi's in Bi₂Se₃ by over half."], "caution": "Some of these results are doubtful; see the notes after them.", "values": {"sites": {"Ca1": {"Vzz_1e21_V_per_m2": 3.78, "asymmetry": 0.0, "isotope": "43Ca", "quadrupole_coupling_size_MHz": 3.73, "highest_NQR_line_MHz": 0.799}, "Ca2": {"Vzz_1e21_V_per_m2": 2.0, "asymmetry": 0.0, "isotope": "43Ca", "quadrupole_coupling_size_MHz": 1.97, "highest_NQR_line_MHz": 0.423}, "Pt1": {"Vzz_1e21_V_per_m2": -10.3, "asymmetry": 0.0, "Vzz_axis": "along c"}, "Pt2": {"Vzz_1e21_V_per_m2": -21.4, "asymmetry": 0.77, "Vzz_axis": "at right angles to c"}, "B": {"Vzz_1e21_V_per_m2": -0.35, "asymmetry": 0.0, "isotope": "11B", "quadrupole_coupling_size_MHz": 0.342, "highest_NQR_line_MHz": 0.171}}}, "structure": {"cell": {"a": 5.453, "c": 7.552}, "sites": [["Ca", "1a", 0, 0, 0], ["Ca", "1b", 0, 0, 0.5], ["Pt", "2c", "1/3", "2/3", 0], ["Pt", "6i", 0.5, 0, 0.3019], ["B", "2d", "1/3", "2/3", 0.5]], "relaxed_in": "r²SCAN", "starting_structure": "a calculated one from the Open Quantum Materials Database"}, "ground_state": {"method": "r²SCAN", "program": "dft", "energy_above_hull_meV_per_atom": 22, "magnetic_order": "none"}, "notes_on_the_results": {"notes": ["By Löwdin's projections in the DFT code, Pt1's d orbitals hold 9.12 electrons, and dxy + dx²−y² − (dxz + dyz)/2 − dz² is +0.22, with z along the axis of Vzz; Pt2's d orbitals hold 8.90 electrons, and dxy + dx²−y² − (dxz + dyz)/2 − dz² is +0.18, with z along the axis of Vzz. These counts move charge from anions to cations, so they compare only between sites with like neighbours, and to about 0.03 electron. A positive imbalance makes Vzz more positive, but uneven p orbitals, which aren't counted, often outweigh it.", "The gradient at Pt1 and Pt2 is what is left of large parts that cancel.", "At Ca1, Ca2 and B, a coarser mesh of k-points may change the gradient by up to a quarter, or by 0.04 × 10²¹ V/m² where it is small.", "We haven't compared a gradient at Pt1 and Pt2 with measurement, so the known error doesn't cover it."]}, "run_times": {"this_property": ["r²SCAN single point with electric field gradients (12 atoms, 1,296 k-points): 32 s on 4 vCPUs (Intel Xeon).", "r²SCAN single point with electric field gradients on a coarser k-mesh as a check (12 atoms, 567 k-points): 48 s on 4 vCPUs (Intel Xeon).", "r²SCAN single point (12 atoms, 567 k-points): 25 s on 4 vCPUs (AMD EPYC).", "Together these used 7.0 vCPU-minutes."]}}